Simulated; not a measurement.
{"material": "amorphous SiO₂/largely crystalline HfO₂ with an oxide layer of 75% Nb and 25% Th", "family": "dipole layers between amorphous silica and largely crystalline hafnia", "design": {"dopant": "Nb", "codopant": "Th", "share": 25}, "added_cations_1e14_per_cm2": {"Nb": 5.44, "Th": 1.81}, "method": "Learned potentials made this structure. NEP89 quenched the two films, and PET-MAD relaxed them, and then, with every mass set to 25 u, melted the middle of the stack at 5000 K, held it at 3200 K for 4.5 ps, cooled it to 1400 K in 9 ps and then to 100 K, and relaxed it. r²SCAN at 500 eV (PAW, Γ point, dipole correction) then relaxed it for up to 12 steps, towards 0.12 eV/Å. Atoms tagged 0 stayed where the potentials put them, and those tagged 2 moved as one body. The undoped stacks' and crystalline oxides' values were calculated beforehand in the DFT code, with the same PAW files. A threshold shift is the vacuum step of a blank, which is the same stack with a layer of HfO₂, less this stack's.", "check_against_measurements": "This method missed its check: for six elements, differences between mean shifts were 0.32 V off, where 0.25 was allowed and predicting no change gives 0.44. That supports a large change's direction, and not its size. The other quantities are unchecked. No measured shift was compared for Nb. No measured shift was compared for Th.", "limits": "There is no silicon channel, gate metal or fixed charge, and the layer was put at the interface by hand. The potentials have no explicit long-range electrostatics. PET-MAD's energies favour large dipoles more than r²SCAN's do, so it probably exaggerates differences between layers. The slab's free faces can set its gap. The melt's height is fixed by an assumed volume for each oxide, which the added thickness mostly repeats.", "note": "This is one small glass. Its step scatters from glass to glass by 0.6 to 1.2 V, depending on the layer, so only the mean of many is a prediction. A state's shares are as the DFT code divides it among the atoms, and another division would give other shares.", "zero_of_the_shifts": "The blank only adds HfO₂ to HfO₂, which should shift nothing, yet its vacuum step lies 0.26 ± 0.05 V from that of the stack with no layer, for an unknown cause. So the zero of these shifts is unsure by about that much, and those from the blank were mostly more negative than the measured ones. This layer's mean shift is negative from the blank and positive from the stack with no layer, so the calculation doesn't show which way it moves a threshold.", "threshold_shift_of_all_cells_V": {"mean": -0.131, "standard_error": 0.058, "cells": 126, "mean_from_the_stack_with_no_layer": 0.15}, "r2SCAN": {"vacuum_step_hafnia_less_silica_eV": -2.663, "slab_gap_eV": 2.539, "highest_filled_state_shares": {"O": 0.93, "Si": 0.02, "Hf": 0.01, "Th": 0.03, "Nb": 0.01}, "lowest_empty_state_shares": {"O": 0.32, "Si": 0.0, "Hf": 0.06, "Th": 0.0, "Nb": 0.62}, "threshold_shift_V": 0.987, "largest_force_left_eV_per_angstrom": 0.078, "dopants": {"Nb": {"effective_coordination_number": 4.48, "oxygen_bond_angstrom": 1.91, "share_of_its_oxygens_on_Si": 0.19, "share_of_its_oxygens_on_Hf": 0.65}, "Th": {"effective_coordination_number": 4.76, "oxygen_bond_angstrom": 2.268, "share_of_its_oxygens_on_Si": 0.45, "share_of_its_oxygens_on_Hf": 0.27}}, "Si_O_Si_bridges": 40, "oxygens_on_one_Si": 16, "O_O_bonds": 0}, "structure_from_the_learned_potentials": {"cell_angstrom": [10.5, 10.5, 30.0], "elements": "O O O O Si O O Si Si Si O O Si O O O O Si Si O O O O O Si Si O Si O O O O O Si Si Si O Si Si Si Si O O O O O O Si O O O O O O O O O O Si Si Si O O Si O O Si O O O Si O O O Hf O O Hf O O O Hf O O Hf O Hf Hf O O O O Hf Hf Hf O O O Hf Hf O O O O O O O Hf Hf Hf Hf O O Hf Hf O O O O Hf O O Hf Hf O Hf O Hf O O O Hf O O O O O O Hf O O O O O Th Nb O O O O Nb O O O O O Th O O Nb O Nb Nb O O O O O O O Nb", "tags": "010010111110011101101110100110101000000001110010011010100001000001101110212112121222212221121112211222222211111112221111121121121212121222221211111111111111111111111111111", "positions_angstrom": [[6.782, 2.084, 7.616], [9.265, 8.477, 10.709], [2.41, 1.189, 8.413], [6.141, 0.869, 5.376], [6.489, 4.204, 18.119], [6.708, 7.78, 6.644], [4.967, 4.976, 13.681], [9.155, 2.303, 11.431], [10.096, 4.965, 9.907], [6.069, 0.752, 14.186], [2.746, 3.826, 12.269], [4.824, 8.987, 5.497], [7.979, 6.825, 7.062], [4.682, 2.196, 11.784], [4.639, 6.133, 10.007], [0.826, 5.519, 10.838], [10.348, 5.186, 8.298], [2.692, 0.38, 9.826], [8.37, 7.366, 9.956], [9.706, 1.882, 8.018], [2.242, 1.579, 10.864], [9.78, 2.242, 12.947], [8.818, 5.864, 10.306], [5.014, 4.557, 7.813], [5.278, 0.756, 11.283], [10.426, 5.354, 6.682], [1.465, 5.712, 6.23], [0.821, 5.983, 12.396], [2.062, 9.428, 9.485], [2.702, 5.34, 8.508], [9.763, 3.493, 10.479], [10.083, 3.88, 6.126], [0.692, 4.777, 13.529], [9.359, 0.531, 8.853], [7.016, 2.098, 6.003], [4.957, 0.007, 6.104], [5.346, 5.989, 5.554], [6.513, 0.741, 8.473], [1.21, 9.049, 8.136], [5.143, 7.518, 6.164], [9.977, 2.309, 6.472], [6.821, 7.496, 10.344], [7.567, 2.632, 11.818], [3.806, 8.761, 13.948], [9.336, 6.486, 6.187], [7.905, 10.429, 8.491], [4.09, 10.423, 10.546], [2.366, 6.455, 7.381], [0.948, 1.643, 6.137], [5.875, 0.138, 12.655], [6.25, 1.04, 10.027], [7.331, 5.355, 7.252], [1.072, 8.909, 12.084], [8.602, 1.874, 5.663], [3.816, 3.517, 9.861], [1.222, 7.476, 7.926], [6.362, 3.542, 5.603], [3.753, 7.246, 7.027], [2.174, 0.802, 6.817], [5.804, 6.478, 11.066], [5.979, 4.816, 6.533], [10.334, 9.829, 8.412], [5.356, 10.391, 7.702], [4.13, 4.898, 9.129], [1.809, 9.721, 6.789], [5.329, 7.271, 12.367], [3.266, 2.808, 11.202], [3.577, 0.885, 5.996], [9.361, 0.986, 10.444], [9.779, 5.319, 16.01], [9.978, 8.504, 12.16], [8.545, 7.534, 8.382], [7.609, 5.543, 22.797], [2.252, 7.282, 20.942], [2.357, 6.662, 23.094], [3.736, 9.601, 19.456], [3.546, 6.364, 15.2], [9.359, 1.411, 23.095], [9.346, 6.846, 20.996], [7.606, 8.069, 22.605], [5.852, 6.843, 20.977], [4.107, 4.078, 24.194], [4.099, 2.822, 22.611], [5.857, 8.035, 24.557], [2.356, 1.413, 23.095], [8.066, 3.974, 18.661], [5.859, 6.661, 23.089], [4.106, 9.328, 24.192], [2.36, 5.228, 24.624], [3.814, 6.573, 19.03], [0.617, 1.709, 19.017], [0.604, 8.069, 22.608], [7.442, 8.064, 20.464], [7.029, 7.466, 17.185], [4.173, 7.9, 20.486], [5.86, 5.227, 24.618], [0.605, 2.819, 22.613], [9.332, 4.116, 20.854], [4.129, 3.035, 20.346], [5.858, 1.411, 23.094], [9.358, 2.784, 24.566], [2.355, 8.035, 24.563], [5.857, 10.475, 24.62], [2.358, 10.477, 24.622], [4.107, 0.296, 22.802], [7.607, 2.819, 22.61], [9.121, 9.32, 20.189], [9.342, 5.47, 19.378], [5.797, 0.152, 19.46], [0.705, 3.108, 20.534], [0.1, 6.961, 16.573], [3.493, 3.763, 18.307], [6.038, 2.968, 17.218], [0.607, 9.324, 24.193], [7.608, 9.323, 24.191], [9.358, 10.474, 24.622], [9.578, 10.493, 17.415], [7.557, 0.533, 14.715], [5.869, 1.71, 20.967], [7.711, 2.781, 20.461], [5.896, 9.409, 20.943], [7.608, 0.294, 22.804], [2.912, 4.806, 13.978], [9.678, 3.938, 14.558], [9.356, 8.032, 24.56], [0.44, 8.091, 20.452], [8.828, 7.868, 16.636], [7.609, 4.077, 24.19], [5.888, 3.953, 19.702], [9.356, 5.226, 24.62], [0.994, 9.789, 19.536], [0.608, 4.076, 24.197], [2.44, 1.671, 20.814], [5.856, 2.786, 24.562], [9.302, 9.452, 13.229], [0.608, 0.292, 22.802], [0.609, 5.541, 22.804], [2.356, 2.786, 24.567], [9.359, 6.66, 23.091], [4.099, 8.071, 22.608], [9.431, 1.64, 20.935], [4.106, 5.545, 22.803], [7.816, 4.38, 13.948], [7.846, 6.761, 18.989], [4.184, 2.15, 16.296], [4.849, 7.172, 14.211], [4.288, 1.475, 18.939], [0.941, 8.108, 15.184], [2.774, 3.391, 15.297], [1.842, 5.894, 17.078], [6.448, 3.772, 12.906], [5.754, 2.395, 14.165], [7.675, 1.089, 19.196], [6.534, 8.94, 18.543], [6.177, 7.682, 15.366], [10.035, 6.943, 12.681], [9.723, 0.433, 14.837], [2.52, 4.248, 20.633], [0.618, 4.522, 19.05], [9.608, 0.394, 19.123], [6.276, 5.591, 17.363], [2.415, 0.535, 19.03], [1.945, 8.882, 13.789], [0.162, 7.07, 18.739], [2.438, 0.683, 17.267], [9.92, 2.419, 15.678], [2.22, 6.609, 12.922], [1.556, 0.076, 14.251], [4.995, 0.327, 15.321], [6.425, 5.042, 11.469], [2.504, 5.284, 18.641]]}, "structure_after_r2SCAN": {"cell_angstrom": [10.5, 10.5, 30.0], "elements": "O O O O Si O O Si Si Si O O Si O O O O Si Si O O O O O Si Si O Si O O O O O Si Si Si O Si Si Si Si O O O O O O Si O O O O O O O O O O Si Si Si O O Si O O Si O O O Si O O O Hf O O Hf O O O Hf O O Hf O Hf Hf O O O O Hf Hf Hf O O O Hf Hf O O O O O O O Hf Hf Hf Hf O O Hf Hf O O O O Hf O O Hf Hf O Hf O Hf O O O Hf O O O O O O Hf O O O O O Th Nb O O O O Nb O O O O O Th O O Nb O Nb Nb O O O O O O O Nb", "tags": "010010111110011101101110100110101000000001110010011010100001000001101110212112121222212221121112211222222211111112221111121121121212121222221211111111111111111111111111111", "positions_angstrom": [[6.782, 2.084, 7.616], [9.278, 8.454, 10.705], [2.41, 1.189, 8.413], [6.141, 0.869, 5.376], [6.549, 3.846, 17.982], [6.708, 7.78, 6.644], [4.992, 4.938, 13.678], [9.164, 2.275, 11.403], [10.105, 4.944, 9.893], [6.16, 0.679, 14.13], [2.799, 3.823, 12.258], [4.824, 8.987, 5.497], [7.979, 6.825, 7.062], [4.709, 2.181, 11.779], [4.632, 6.11, 10.036], [0.858, 5.456, 10.821], [10.348, 5.186, 8.298], [2.698, 0.374, 9.818], [8.386, 7.346, 9.948], [9.706, 1.882, 8.018], [2.262, 1.574, 10.866], [9.822, 2.212, 12.904], [8.844, 5.852, 10.315], [5.014, 4.557, 7.813], [5.294, 0.737, 11.261], [10.426, 5.354, 6.682], [1.465, 5.712, 6.23], [0.867, 5.924, 12.372], [2.069, 9.423, 9.483], [2.702, 5.34, 8.508], [9.749, 3.474, 10.46], [10.083, 3.88, 6.126], [0.736, 4.737, 13.527], [9.359, 0.531, 8.853], [7.016, 2.098, 6.003], [4.957, 0.007, 6.104], [5.346, 5.989, 5.554], [6.513, 0.741, 8.473], [1.21, 9.049, 8.136], [5.143, 7.518, 6.164], [9.977, 2.309, 6.472], [6.834, 7.45, 10.326], [7.578, 2.57, 11.809], [3.843, 8.681, 13.909], [9.336, 6.486, 6.187], [7.905, 10.429, 8.491], [4.098, 10.413, 10.538], [2.366, 6.455, 7.381], [0.948, 1.643, 6.137], [5.931, 0.094, 12.6], [6.25, 1.061, 10.015], [7.331, 5.355, 7.252], [1.099, 8.873, 12.052], [8.602, 1.874, 5.663], [3.839, 3.501, 9.846], [1.222, 7.476, 7.926], [6.362, 3.542, 5.603], [3.753, 7.246, 7.027], [2.174, 0.802, 6.817], [5.834, 6.427, 11.056], [5.979, 4.816, 6.533], [10.334, 9.829, 8.412], [5.356, 10.391, 7.702], [4.13, 4.898, 9.129], [1.809, 9.721, 6.789], [5.385, 7.222, 12.365], [3.297, 2.798, 11.184], [3.577, 0.885, 5.996], [9.376, 0.957, 10.446], [9.805, 5.113, 15.982], [10.014, 8.448, 12.138], [8.545, 7.534, 8.382], [7.672, 5.212, 22.676], [2.32, 6.925, 20.822], [2.42, 6.331, 22.973], [3.802, 9.255, 19.333], [3.554, 6.309, 15.192], [9.422, 1.08, 22.974], [9.417, 6.488, 20.877], [7.67, 7.738, 22.484], [5.915, 6.512, 20.868], [4.17, 3.748, 24.073], [4.162, 2.491, 22.49], [5.92, 7.704, 24.436], [2.42, 1.082, 22.974], [8.124, 3.61, 18.533], [5.922, 6.33, 22.968], [4.169, 8.997, 24.071], [2.423, 4.897, 24.503], [3.902, 6.245, 18.899], [0.678, 1.37, 18.929], [0.667, 7.738, 22.487], [7.503, 7.73, 20.34], [7.095, 7.135, 17.089], [4.235, 7.553, 20.35], [5.923, 4.896, 24.496], [0.668, 2.488, 22.492], [9.382, 3.778, 20.718], [4.196, 2.705, 20.223], [5.921, 1.08, 22.973], [9.421, 2.453, 24.444], [2.418, 7.704, 24.442], [5.92, 10.144, 24.499], [2.421, 10.146, 24.5], [4.17, -0.035, 22.68], [7.67, 2.488, 22.488], [9.195, 8.968, 20.104], [9.4, 5.12, 19.224], [5.846, -0.187, 19.334], [0.768, 2.785, 20.413], [0.155, 6.743, 16.482], [3.546, 3.442, 18.207], [6.063, 2.583, 17.151], [0.67, 8.993, 24.071], [7.671, 8.992, 24.069], [9.421, 10.143, 24.501], [9.644, 10.209, 17.332], [7.663, 0.558, 14.629], [5.925, 1.39, 20.851], [7.76, 2.451, 20.323], [5.967, 9.094, 20.833], [7.671, -0.037, 22.682], [2.935, 4.735, 14.005], [9.721, 3.763, 14.463], [9.42, 7.701, 24.439], [0.497, 7.742, 20.334], [8.881, 7.619, 16.605], [7.672, 3.746, 24.069], [5.952, 3.628, 19.582], [9.419, 4.895, 24.498], [1.054, 9.44, 19.433], [0.671, 3.745, 24.076], [2.498, 1.328, 20.711], [5.919, 2.456, 24.441], [9.327, 9.35, 13.24], [0.671, -0.038, 22.681], [0.672, 5.21, 22.682], [2.419, 2.455, 24.446], [9.422, 6.329, 22.969], [4.162, 7.74, 22.486], [9.488, 1.302, 20.823], [4.17, 5.214, 22.681], [7.826, 4.244, 13.949], [7.888, 6.399, 18.896], [4.161, 1.881, 16.183], [4.876, 7.078, 14.183], [4.323, 1.141, 18.845], [0.986, 7.963, 15.162], [2.825, 3.265, 15.252], [1.894, 5.59, 16.988], [6.447, 3.701, 12.887], [5.724, 2.296, 14.143], [7.737, 0.742, 19.104], [6.588, 8.589, 18.456], [6.226, 7.539, 15.34], [10.087, 6.886, 12.653], [9.81, 0.295, 14.837], [2.583, 3.908, 20.532], [0.689, 4.189, 18.938], [9.667, 0.058, 19.049], [6.37, 5.23, 17.211], [2.478, 0.188, 18.939], [1.989, 8.741, 13.749], [0.218, 6.741, 18.633], [2.48, 0.366, 17.183], [10.037, 2.301, 15.633], [2.255, 6.577, 12.9], [1.613, -0.06, 14.257], [5.132, 0.136, 15.261], [6.452, 4.99, 11.471], [2.557, 4.969, 18.528]]}, "run_times": ["melt and quench of 2 cells with the learned potential PET-MAD, 64 runs (171 atoms): 2,318 to 5,538 s each on 4 vCPUs (AMD EPYC, Intel Xeon).", "r²SCAN relaxation, 128 runs (171 atoms): 137 to 704 s each on 16 vCPUs (AMD EPYC, Intel Xeon).", "HSE06 single point, 4 runs (171 atoms): 494 to 1,164 s each on 16 vCPUs (AMD EPYC, Intel Xeon)."]}